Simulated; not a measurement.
{"formula": "SrAl12O19", "space_group": "P6_3/mmc", "property": "surface energy and band edges", "of": {"face": "(1 0 -1 2)", "termination": "O (out of AlO), with half a plane of Al at 1.60 Å, AlO at 1.85 Å, O at 1.99 Å, 3 Al at 2.10 Å, Al2O8 at 2.53 Å, O at 2.82 Å, 5 O at 2.91 Å, Sr at 3.08 Å, Al (out of AlO) at 3.29 Å and Al3O2 at 3.59 Å beneath it as cut"}, "method": {"name": "r²SCAN on a slab, with HSE06 for the band edges that are marked so", "program": "dft", "known_error": "In our tests on ten faces, ionisation energies were on average 0.4 eV off in HSE06 and 0.8 in r²SCAN, and up to 1.1 and 1.7 too low (MgO), and seven faces' affinities 0.3 and 0.4 eV off on average, and up to 0.9 and 1.2; the surface energy is untested."}, "notes": ["The band edges are the crystal's own, and leave out the face's states in the gap.", "The cut isn't flat, but goes round some atoms.", "The cut breaks 18.0 Al–O (1.80 to 2.20 Å) and 7.5 Sr–O (2.74 to 2.79 Å) bonds per nm², for the two new faces together.", "The slab is bare and stoichiometric. A learned potential (PET-OMat) chose its cut and starting positions, from which r²SCAN relaxed it, with its middle held. A reconstruction may have been missed.", "The remaining notes are on the crystal's structure and ground state.", "The gap in r²SCAN is typically 20 to 30% too narrow, by our tests."], "caution": "Some of these results are doubtful; see the notes after them.", "values": {"surface_energy_J_per_m2": 2.06, "ionisation_energy_eV": 6.48, "electron_affinity_eV": 0.92, "ionisation_energy_hse06_eV": 7.24, "electron_affinity_hse06_eV": 0.69, "gap_at_face_eV": 1.69, "filled_surface_states_above_valence_top_eV": 1.83, "empty_surface_states_below_conduction_bottom_eV": 2.03, "tensile_surface_stress_averaged_over_directions_N_per_m": 0.5, "outer_atoms_move_out_from_slab_middle_A": {"O": -0.72}}, "structure": {"cell": {"a": 5.572, "c": 21.923}, "sites": [["Sr", "2c", "1/3", "2/3", 0.25], ["Al", "2a", 0, 0, 0], ["Al", "2b", 0, 0, 0.25], ["Al", "4f", "1/3", "2/3", 0.5284], ["Al", "4f", "1/3", "2/3", 0.6906], ["Al", "12k", 0.1682, 0.3364, 0.1088], ["O", "4e", 0, 0, 0.1495], ["O", "4f", "1/3", "2/3", 0.0543], ["O", "6h", 0.8184, 0.6368, 0.25], ["O", "12k", 0.1548, 0.3096, 0.552], ["O", "12k", 0.4976, 0.9952, 0.1482]], "relaxed_in": "r²SCAN", "starting_structure": "a calculated one from the Materials Project", "slab": {"atoms": 320, "thickness_A": 22.1, "surface_cell": {"a": 5.57, "b": 23.95, "gamma": 90.0}}}, "ground_state": {"method": "r²SCAN", "program": "dft", "energy_above_hull_meV_per_atom": 0, "magnetic_order": "none"}, "notes_on_the_results": {"notes": ["Relaxing forms new Al–O bonds of 1.70 Å in place of severed ones.", "It moves O atoms by up to 2.2 Å, so the values are of a face that has rearranged, and may no longer end as it was cut.", "Another cut of this face gives 2.44 J/m²."]}, "run_times": {"this_property": ["The learned potential PET-OMat, first guess at the structure, which DFT may not use (64 atoms): 13 s on 4 vCPUs (AMD EPYC).", "The learned potential PET-OMat, screening and relaxations of candidate slabs, 10 runs: from 8 s (at most 128 atoms) to 16 min (at most 200 atoms, 4 faces) on 16 vCPUs, summing to 58 min.", "r²SCAN single point, 19 runs: from 20 s (64 atoms, 300 k-points) to 12 min (192 atoms, 30 k-points, cell with vacuum) on 16 vCPUs (AMD EPYC), summing to 57 min.", "r²SCAN single point, 5 runs (64 atoms): from 22 s (32 k-points) to 57 s (24 k-points) on 4 vCPUs (AMD EPYC), summing to 3.1 min.", "r²SCAN single point, 3 runs (320 atoms, 30 k-points, cell with vacuum): 15 to 53 min each on 32 vCPUs, summing to 1.7 h.", "r²SCAN relaxation in a fixed cell, 10 runs (cell with vacuum): from 56 s (192 atoms, 3 k-points, 7 steps) to 27 min (320 atoms, 14 k-points, 7 steps) on 16 vCPUs (AMD EPYC), summing to 62 min.", "r²SCAN single point with band energies, 3 runs (320 atoms, bands at 13 k-points, cell with vacuum): from 4.4 min (4 k-points) to 14 min (30 k-points) on 16 vCPUs (AMD EPYC), summing to 24 min.", "r²SCAN single point with band energies (64 atoms, 16 k-points, bands at 1 k-point): 12 s on 4 vCPUs (AMD EPYC).", "r²SCAN single point with band energies (320 atoms, 30 k-points, bands at 12 k-points, cell with vacuum): 29 min on 32 vCPUs (Intel Xeon).", "HSE06 single point (64 atoms, 16 k-points): 36 s on 16 vCPUs (AMD EPYC).", "HSE06 single point, 4 runs (192 atoms, cell with vacuum): from 2.2 h to 6.4 h (both of those: 3 k-points) on 32 vCPUs (Intel Xeon), summing to 17 h.", "Together these used 658 vCPU-hours.", "These runs were for 6 cuts of its faces together."]}}